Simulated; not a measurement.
{"series": "Core levels after adsorption of C4F6 on the bare (100) faces of group IV", "what_changes": "the crystal", "about": "These values are gathered from the members' own records, and the series may have further members that aren't given here. A pair of members is compared in the methods that have both. The methods disagree on it if two put it in opposite orders, each by more than any stated margin, and it's otherwise too close to tell if one is within that margin. Signs are counted likewise. A percentage is null where the mean size is within the margin. Agreement between methods doesn't show that they're right.", "quantities": [{"quantity": "C 1s binding energy from the clean face's vacuum level, in eV", "methods_and_checks": ["Plane-wave PAW DFT in VASP 6.6.1, as the difference of total energies with and without a core hole, corrected on a surface for the hole's periodic images. Each functional takes the same structure, which r²SCAN+rVV10 in our DFT code relaxed, mostly from a learned potential's proposal. Each element's binding energies are tied to one measured line, so the functionals' agreement on their size shows little, and it's their changes between members that test them. The runs have a frozen core, and on our test molecules r²SCAN's 2p shifts of Al, Si, P and S were on average 6 to 7% larger than all-electron PySCF's, by up to 0.6 eV, and some metals' were off by as large a share or more. A small shift whose initial- and final-state parts nearly cancel can be off by a larger one. A member with unlike atoms of an element gives the sort that its note names. Unless the quantity names an element, that atom can be of another element from one member to the next, as the one that binds comes first. Outside metals each face has its own zero, its vacuum level, so a change of binding energy between faces includes that of their potentials, and spectra wouldn't show it as it stands. Members can differ in their site and coverage, and their own records have the known errors."], "members": [{"member": "bare Si(100), with buckled dimers (p(2×2))", "note": "1s of C in C4F6, bonded to 2 F and C, and to Si of the surface; its sort is unchecked against measurements", "r²SCAN": 293.04, "HSE06": 293.17, "PBEsol": 293.01}, {"member": "bare Si₀.₅Ge₀.₅(100), with buckled dimers (p(2×2))", "note": "1s of C in C4F6, bonded to 2 F and C, and to Si of the surface; its sort is unchecked against measurements", "r²SCAN": 293.51, "HSE06": 293.66, "PBEsol": 293.41}, {"member": "bare Ge(100), with buckled dimers (p(2×2))", "note": "1s of C in C4F6, bonded to 2 F and C, and to Ge of the surface; the mean of 1 at 293.08 and 1 at 293.47 in r²SCAN; its sort is unchecked against measurements", "r²SCAN": 293.27, "HSE06": 293.4, "PBEsol": 293.21}], "agreement": {"margin": 0.1, "all methods": {"on_each_member's_sign": {"agree": 3, "disagree": 0}, "on_each_pair's_order": {"agree": 3, "disagree": 0}}, "HSE06 against r²SCAN": {"on_each_member's_sign": {"agree": 3, "disagree": 0}, "on_each_pair's_order": {"agree": 3, "disagree": 0}, "mean_difference": 0.137, "mean_absolute_difference_as_percent_of_the_mean_size": 0.0, "mean_absolute_difference_in_changes_between_members_as_percent_of_their_mean_size": 4.3}, "PBEsol against r²SCAN": {"on_each_member's_sign": {"agree": 3, "disagree": 0}, "on_each_pair's_order": {"agree": 3, "disagree": 0}, "mean_difference": -0.0633, "mean_absolute_difference_as_percent_of_the_mean_size": 0.0, "mean_absolute_difference_in_changes_between_members_as_percent_of_their_mean_size": 14.9}}}, {"quantity": "shift from free C4F6's C bonded to 2 F and C, in eV", "methods_and_checks": ["Plane-wave PAW DFT in VASP 6.6.1, as the difference of total energies with and without a core hole, corrected on a surface for the hole's periodic images. Each functional takes the same structure, which r²SCAN+rVV10 in our DFT code relaxed, mostly from a learned potential's proposal. Each element's binding energies are tied to one measured line, so the functionals' agreement on their size shows little, and it's their changes between members that test them. The runs have a frozen core, and on our test molecules r²SCAN's 2p shifts of Al, Si, P and S were on average 6 to 7% larger than all-electron PySCF's, by up to 0.6 eV, and some metals' were off by as large a share or more. A small shift whose initial- and final-state parts nearly cancel can be off by a larger one. A member with unlike atoms of an element gives the sort that its note names. Unless the quantity names an element, that atom can be of another element from one member to the next, as the one that binds comes first. Outside metals each face has its own zero, its vacuum level, so a change of binding energy between faces includes that of their potentials, and spectra wouldn't show it as it stands. Members can differ in their site and coverage, and their own records have the known errors."], "members": [{"member": "bare Si(100), with buckled dimers (p(2×2))", "note": "1s of C in C4F6, bonded to 2 F and C, and to Si of the surface; counted from free C4F6's C bonded to 2 F and C; its sort is unchecked against measurements", "r²SCAN": -3.06, "HSE06": -3.1, "PBEsol": -2.96}, {"member": "bare Si₀.₅Ge₀.₅(100), with buckled dimers (p(2×2))", "note": "1s of C in C4F6, bonded to 2 F and C, and to Si of the surface; counted from free C4F6's C bonded to 2 F and C; its sort is unchecked against measurements", "r²SCAN": -2.58, "HSE06": -2.61, "PBEsol": -2.55}, {"member": "bare Ge(100), with buckled dimers (p(2×2))", "note": "1s of C in C4F6, bonded to 2 F and C, and to Ge of the surface; the mean of 1 at -3.01 and 1 at -2.63 in r²SCAN; counted from free C4F6's C bonded to 2 F and C; its sort is unchecked against measurements", "r²SCAN": -2.82, "HSE06": -2.87, "PBEsol": -2.75}], "agreement": {"margin": 0.1, "all methods": {"on_each_member's_sign": {"agree": 3, "disagree": 0}, "on_each_pair's_order": {"agree": 3, "disagree": 0}}, "HSE06 against r²SCAN": {"on_each_member's_sign": {"agree": 3, "disagree": 0}, "on_each_pair's_order": {"agree": 3, "disagree": 0}, "mean_difference": -0.04, "mean_absolute_difference_as_percent_of_the_mean_size": 1.4, "mean_absolute_difference_in_changes_between_members_as_percent_of_their_mean_size": 4.2}, "PBEsol against r²SCAN": {"on_each_member's_sign": {"agree": 3, "disagree": 0}, "on_each_pair's_order": {"agree": 3, "disagree": 0}, "mean_difference": 0.0667, "mean_absolute_difference_as_percent_of_the_mean_size": 2.4, "mean_absolute_difference_in_changes_between_members_as_percent_of_their_mean_size": 14.6}}}, {"quantity": "F 1s binding energy from the clean face's vacuum level, in eV", "methods_and_checks": ["Plane-wave PAW DFT in VASP 6.6.1, as the difference of total energies with and without a core hole, corrected on a surface for the hole's periodic images. Each functional takes the same structure, which r²SCAN+rVV10 in our DFT code relaxed, mostly from a learned potential's proposal. Each element's binding energies are tied to one measured line, so the functionals' agreement on their size shows little, and it's their changes between members that test them. The runs have a frozen core, and on our test molecules r²SCAN's 2p shifts of Al, Si, P and S were on average 6 to 7% larger than all-electron PySCF's, by up to 0.6 eV, and some metals' were off by as large a share or more. A small shift whose initial- and final-state parts nearly cancel can be off by a larger one. A member with unlike atoms of an element gives the sort that its note names. Unless the quantity names an element, that atom can be of another element from one member to the next, as the one that binds comes first. Outside metals each face has its own zero, its vacuum level, so a change of binding energy between faces includes that of their potentials, and spectra wouldn't show it as it stands. Members can differ in their site and coverage, and their own records have the known errors."], "members": [{"member": "bare Si(100), with buckled dimers (p(2×2))", "note": "1s of F in C4F6, bonded to C; its sort is unchecked against measurements", "r²SCAN": 691.14, "HSE06": 691.06, "PBEsol": 691.14}, {"member": "bare Si₀.₅Ge₀.₅(100), with buckled dimers (p(2×2))", "note": "1s of F in C4F6, bonded to C; its sort is unchecked against measurements", "r²SCAN": 691.28, "HSE06": 691.25, "PBEsol": 691.24}, {"member": "bare Ge(100), with buckled dimers (p(2×2))", "note": "1s of F in C4F6, bonded to C; the mean of 4 at 691.14 and 2 at 691.99 in r²SCAN; its sort is unchecked against measurements", "r²SCAN": 691.42, "HSE06": 691.36, "PBEsol": 691.42}], "agreement": {"margin": 0.1, "all methods": {"on_each_member's_sign": {"agree": 3, "disagree": 0}, "on_each_pair's_order": {"agree": 2, "disagree": 0, "too_close_to_tell": 1}}, "HSE06 against r²SCAN": {"on_each_member's_sign": {"agree": 3, "disagree": 0}, "on_each_pair's_order": {"agree": 3, "disagree": 0}, "mean_difference": -0.0567, "mean_absolute_difference_as_percent_of_the_mean_size": 0.0, "mean_absolute_difference_in_changes_between_members_as_percent_of_their_mean_size": 17.9}, "PBEsol against r²SCAN": {"on_each_member's_sign": {"agree": 3, "disagree": 0}, "on_each_pair's_order": {"agree": 2, "disagree": 0, "too_close_to_tell": 1}, "mean_difference": -0.0133, "mean_absolute_difference_as_percent_of_the_mean_size": 0.0, "mean_absolute_difference_in_changes_between_members_as_percent_of_their_mean_size": 14.3}}}, {"quantity": "shift from free C4F6's F bonded to C, in eV", "methods_and_checks": ["Plane-wave PAW DFT in VASP 6.6.1, as the difference of total energies with and without a core hole, corrected on a surface for the hole's periodic images. Each functional takes the same structure, which r²SCAN+rVV10 in our DFT code relaxed, mostly from a learned potential's proposal. Each element's binding energies are tied to one measured line, so the functionals' agreement on their size shows little, and it's their changes between members that test them. The runs have a frozen core, and on our test molecules r²SCAN's 2p shifts of Al, Si, P and S were on average 6 to 7% larger than all-electron PySCF's, by up to 0.6 eV, and some metals' were off by as large a share or more. A small shift whose initial- and final-state parts nearly cancel can be off by a larger one. A member with unlike atoms of an element gives the sort that its note names. Unless the quantity names an element, that atom can be of another element from one member to the next, as the one that binds comes first. Outside metals each face has its own zero, its vacuum level, so a change of binding energy between faces includes that of their potentials, and spectra wouldn't show it as it stands. Members can differ in their site and coverage, and their own records have the known errors."], "members": [{"member": "bare Si(100), with buckled dimers (p(2×2))", "note": "1s of F in C4F6, bonded to C; counted from free C4F6's F bonded to C (the mean of 6 such atoms, at 694.42 eV in r²SCAN, which lie from 693.71 to 694.79); its sort is unchecked against measurements", "r²SCAN": -3.28, "HSE06": -3.42, "PBEsol": -3.26}, {"member": "bare Si₀.₅Ge₀.₅(100), with buckled dimers (p(2×2))", "note": "1s of F in C4F6, bonded to C; counted from free C4F6's F bonded to C (the mean of 6 such atoms, at 694.42 eV in r²SCAN, which lie from 693.71 to 694.79); its sort is unchecked against measurements", "r²SCAN": -3.14, "HSE06": -3.23, "PBEsol": -3.16}, {"member": "bare Ge(100), with buckled dimers (p(2×2))", "note": "1s of F in C4F6, bonded to C; the mean of 4 at -3.64 and 2 at -1.72 in r²SCAN; counted from free C4F6's F bonded to C (the mean of 4 such atoms, at 694.78 eV in r²SCAN) and free C4F6's F bonded to C (the mean of 2 such atoms, at 693.71 eV in r²SCAN); its sort is unchecked against measurements", "r²SCAN": -3.0, "HSE06": -3.11, "PBEsol": -2.99}], "agreement": {"margin": 0.1, "all methods": {"on_each_member's_sign": {"agree": 3, "disagree": 0}, "on_each_pair's_order": {"agree": 2, "disagree": 0, "too_close_to_tell": 1}}, "HSE06 against r²SCAN": {"on_each_member's_sign": {"agree": 3, "disagree": 0}, "on_each_pair's_order": {"agree": 3, "disagree": 0}, "mean_difference": -0.113, "mean_absolute_difference_as_percent_of_the_mean_size": 3.6, "mean_absolute_difference_in_changes_between_members_as_percent_of_their_mean_size": 17.9}, "PBEsol against r²SCAN": {"on_each_member's_sign": {"agree": 3, "disagree": 0}, "on_each_pair's_order": {"agree": 2, "disagree": 0, "too_close_to_tell": 1}, "mean_difference": 0.00333, "mean_absolute_difference_as_percent_of_the_mean_size": 0.5, "mean_absolute_difference_in_changes_between_members_as_percent_of_their_mean_size": 14.3}}}, {"quantity": "shift from free C4F6's C bonded to 2 C and F, in eV", "methods_and_checks": ["Plane-wave PAW DFT in VASP 6.6.1, as the difference of total energies with and without a core hole, corrected on a surface for the hole's periodic images. Each functional takes the same structure, which r²SCAN+rVV10 in our DFT code relaxed, mostly from a learned potential's proposal. Each element's binding energies are tied to one measured line, so the functionals' agreement on their size shows little, and it's their changes between members that test them. The runs have a frozen core, and on our test molecules r²SCAN's 2p shifts of Al, Si, P and S were on average 6 to 7% larger than all-electron PySCF's, by up to 0.6 eV, and some metals' were off by as large a share or more. A small shift whose initial- and final-state parts nearly cancel can be off by a larger one. A member with unlike atoms of an element gives the sort that its note names. Unless the quantity names an element, that atom can be of another element from one member to the next, as the one that binds comes first. Outside metals each face has its own zero, its vacuum level, so a change of binding energy between faces includes that of their potentials, and spectra wouldn't show it as it stands. Members can differ in their site and coverage, and their own records have the known errors."], "members": [{"member": "bare Si(100), with buckled dimers (p(2×2))", "note": "1s of C in C4F6, bonded to F and 2 C, and to Si of the surface; counted from free C4F6's C bonded to 2 C and F; its sort is unchecked against measurements", "r²SCAN": -3.02, "HSE06": -3.08, "PBEsol": -2.9}, {"member": "bare Si₀.₅Ge₀.₅(100), with buckled dimers (p(2×2))", "note": "1s of C in C4F6, bonded to F and 2 C; counted from free C4F6's C bonded to 2 C and F; its own record has a doubt; its sort is unchecked against measurements. Its energy was slow to settle, probably as electrons drifted into a level that the hole pulls down, so every functional's value may include some or all of that transfer.", "r²SCAN": -2.29, "HSE06": -2.35, "PBEsol": -2.25}, {"member": "bare Ge(100), with buckled dimers (p(2×2))", "note": "1s of C in C4F6, bonded to 2 C and F; counted from free C4F6's C bonded to 2 C and F; its own record has a doubt; its sort is unchecked against measurements. Its energy was slow to settle, probably as electrons drifted into a level that the hole pulls down, so every functional's value may include some or all of that transfer.", "r²SCAN": -2.57, "HSE06": -2.63, "PBEsol": -2.55}], "agreement": {"margin": 0.1, "all methods": {"on_each_member's_sign": {"agree": 3, "disagree": 0}, "on_each_pair's_order": {"agree": 3, "disagree": 0}}, "HSE06 against r²SCAN": {"on_each_member's_sign": {"agree": 3, "disagree": 0}, "on_each_pair's_order": {"agree": 3, "disagree": 0}, "mean_difference": -0.06, "mean_absolute_difference_as_percent_of_the_mean_size": 2.3, "mean_absolute_difference_in_changes_between_members_as_percent_of_their_mean_size": 0.0}, "PBEsol against r²SCAN": {"on_each_member's_sign": {"agree": 3, "disagree": 0}, "on_each_pair's_order": {"agree": 3, "disagree": 0}, "mean_difference": 0.06, "mean_absolute_difference_as_percent_of_the_mean_size": 2.3, "mean_absolute_difference_in_changes_between_members_as_percent_of_their_mean_size": 13.7}}}, {"quantity": "shift from the substrate's own line, of a surface atom that the species has changed, in eV", "methods_and_checks": ["Plane-wave PAW DFT in VASP 6.6.1, as the difference of total energies with and without a core hole, corrected on a surface for the hole's periodic images. Each functional takes the same structure, which r²SCAN+rVV10 in our DFT code relaxed, mostly from a learned potential's proposal. Each element's binding energies are tied to one measured line, so the functionals' agreement on their size shows little, and it's their changes between members that test them. The runs have a frozen core, and on our test molecules r²SCAN's 2p shifts of Al, Si, P and S were on average 6 to 7% larger than all-electron PySCF's, by up to 0.6 eV, and some metals' were off by as large a share or more. A small shift whose initial- and final-state parts nearly cancel can be off by a larger one. A member with unlike atoms of an element gives the sort that its note names. Unless the quantity names an element, that atom can be of another element from one member to the next, as the one that binds comes first. Outside metals each face has its own zero, its vacuum level, so a change of binding energy between faces includes that of their potentials, and spectra wouldn't show it as it stands. Members can differ in their site and coverage, and their own records have the known errors."], "members": [{"member": "bare Si(100), with buckled dimers (p(2×2))", "note": "2p3/2 of surface Si bonded to 3 Si, and to C of the species; its sort is unchecked against measurements", "r²SCAN": 0.01, "HSE06": 0.05, "PBEsol": 0.0}, {"member": "bare Si₀.₅Ge₀.₅(100), with buckled dimers (p(2×2))", "note": "2p3/2 of surface Si bonded to Si and 2 Ge, and to C of the species; its sort is unchecked against measurements", "r²SCAN": 0.12, "HSE06": 0.16, "PBEsol": 0.09}, {"member": "bare Ge(100), with buckled dimers (p(2×2))", "note": "3d5/2 of surface Ge bonded to 3 Ge, and to C of the species; the mean of 1 at -0.27 and 1 at 0.34 in r²SCAN; its sort is unchecked against measurements", "r²SCAN": 0.03, "HSE06": 0.07, "PBEsol": 0.02}], "agreement": {"margin": 0.1, "all methods": {"on_each_member's_sign": {"agree": 0, "disagree": 0, "too_close_to_tell": 3}, "on_each_pair's_order": {"agree": 0, "disagree": 0, "too_close_to_tell": 3}}, "HSE06 against r²SCAN": {"on_each_member's_sign": {"agree": 1, "disagree": 0, "too_close_to_tell": 2}, "on_each_pair's_order": {"agree": 1, "disagree": 0, "too_close_to_tell": 2}, "mean_difference": 0.04, "mean_absolute_difference_as_percent_of_the_mean_size": null, "mean_absolute_difference_in_changes_between_members_as_percent_of_their_mean_size": null}, "PBEsol against r²SCAN": {"on_each_member's_sign": {"agree": 0, "disagree": 0, "too_close_to_tell": 3}, "on_each_pair's_order": {"agree": 0, "disagree": 0, "too_close_to_tell": 3}, "mean_difference": -0.0167, "mean_absolute_difference_as_percent_of_the_mean_size": null, "mean_absolute_difference_in_changes_between_members_as_percent_of_their_mean_size": null}}}]}